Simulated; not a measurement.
{"property": "binding energies and charge levels of a defect pair", "host": "zinc-blende BAs", "formula": "BAs", "space_group": "F-43m", "defect": "Si on a site of As next to a vacancy of B", "symbol": "Si_As–v_B", "method": "The defects' values and the gaps are calculated by DFT, and not measured. The main ones are the hybrid HSE06's, with r²SCAN's beside them where those were obtained. The program is the DFT code, a plane-wave PAW code, at 420 eV, with one mean-value k-point in each supercell. In every functional the cell is held at r²SCAN's lattice, and the host's sites and the distances between them are r²SCAN's. At each charge r²SCAN relaxed many starts in the small cell (sites, bonds made or broken, spins and random moves), and the best of those in the main cell. HSE06 then relaxed the best few at the charges that might be stable, with further starts where a carrier might settle on one atom. In the main cell the lowest states' energies add r²SCAN's change from that k-point to a 2×2×2 mesh. Charged cells have Kumagai and Oba's correction (Phys. Rev. B 89, 195205), by our own code, with the static permittivity. Band edges are the perfect crystal's in the same functional, a hybrid's from a coarse mesh plus r²SCAN's change to a fine one, and they aren't shifted to the measured gap. As a check of the size, r²SCAN's lowest structures were relaxed again in the large cell. There is no spin–orbit coupling, dispersion term or vibrational energy. Each run's spin is collinear and fixed. Open shells with no net spin were tried only on dangling bonds in a covalent crystal, or where some moments had turned over by themselves. Holes on separate anions were mostly tried only with parallel spins, so their net spin is undecided.", "known_error": "Against 60 measured levels of pairs, most of them in Si and none a deep one in an oxide, this method's HSE06 missed by 0.09 eV on average and by at most 0.42, so close levels or spins may be in the wrong order, and 14 of the 60 came out metastable or at or beyond a band's edge. Against 18 measured binding energies HSE06 missed by 0.21 eV on average and by at most 0.74, nearly always binding too strongly. Other functionals' values weren't checked against measurements. Levels in wide-gap oxides and nitrides are probably less sure, since they move with the share of exact exchange. The large cell moved about 95% of r²SCAN's levels and bindings by 0.09 eV or less, though it tends to move a layered host's further. Searching 61 defects again, with three times the random moves, found a lower state in HSE06 for 5 of them, by 0.2 to 0.5 eV, and at 7 of 183 stable charges.", "definitions": "The two parts are nearest neighbours of their kinds of site, and an interstitial lies beside its partner or on an atom beside it. A binding energy is the separate parts' energy less the pair's, so it's positive where they attract. At a fixed charge the parts share it in the cheapest way that their counted states allow, which may leave a hole (h⁺) or an electron (e⁻) to the crystal. At a given Fermi level each has its own stable charge, and electrons come and go at that level. A neutral defect is the lowest of its neutral state and its charged ones with their carriers given to the crystal, at the band's edge or self-trapped. Each charge has the lowest sites, shape and spin that were found for it, so a level may join states on unlike sites. Levels are thermodynamic. Stable charges, structures and unlabelled values are HSE06's. A level at or just beyond an edge is of a localised state, and may lie inside the real gap, above all where HSE06's is too narrow. Another functional's values are for the same charges, from its own valence band, and may lie outside its own gap. They're left out where no such state was obtained in it, or its lowest isn't counted. A state isn't counted if a carrier has over 30% of its weight spread on the far half of the atoms, so shallow, hydrogen-like levels are missing, and such a donor or acceptor shows as charged across the gap. Nor is one in which the host breaks down at an extreme charge, by joining its anions with more holes than the parts bring or by further atoms leaving their sites, though most that have a milder charge's shape do count, as do most pairs with v_O at +2. Such states weren't searched in full. A state's energy is its cell's less the perfect cell's, with its electrons exchanged at the valence band's top and no reservoir for its atoms. Its nearest atoms are in Å from its middle. An atom's moment is the spin in its share of the cell, which can be a neighbour's dangling bond's. A small v is a vacancy.", "notes_with_values_in_HSE06_unless_they_name_another_method": ["Some of these results are doubtful; see the notes after them."], "band_gap_eV": {"HSE06": 1.83, "r2SCAN": 1.38}, "binding_energies": {"at_fixed_charge": [{"reaction": "Si_As(-1) + v_B(0) + h⁺ → Si_As–v_B(0)", "binding_eV": {"HSE06": 1.05}}, {"reaction": "Si_As(-1) + v_B(0) → Si_As–v_B(-1)", "binding_eV": {"HSE06": 0.39, "r2SCAN": 0.3, "r2SCAN_in_the_large_cell": 0.3}}, {"reaction": "Si_As(-1) + v_B(-1) → Si_As–v_B(-2)", "binding_eV": {"HSE06": 0.13, "r2SCAN": 0.0, "r2SCAN_in_the_large_cell": -0.03}}], "by_fermi_level_in_HSE06": [{"fermi_level": "the valence band's top", "reaction": "Si_As(-1) + v_B(0) → Si_As–v_B(0) + e⁻", "binding_eV": {"HSE06": 1.05}}, {"fermi_level": "mid-gap", "reaction": "Si_As(-1) + v_B(-1) → Si_As–v_B(-1) + e⁻", "binding_eV": {"HSE06": 0.24}}, {"fermi_level": "the conduction band's bottom", "reaction": "Si_As(-1) + v_B(-3) → Si_As–v_B(-2) + 2 e⁻", "binding_eV": {"HSE06": -0.85}}], "between_neutral_defects_in_HSE06": {"binding_eV": {"HSE06": 1.05}, "with_their_carriers_in_the_crystal": ["Si_As(-1)"]}}, "stable_charges_in_HSE06": [0, -1, -2], "charge_transition_levels": [{"transition": "(0/-1)", "above_valence_band_eV": {"HSE06": 0.65, "r2SCAN": 0.38, "r2SCAN_in_the_large_cell": 0.38}, "below_conduction_band_in_HSE06_eV": 1.17}, {"transition": "(-1/-2)", "above_valence_band_eV": {"HSE06": 1.02, "r2SCAN": 0.79, "r2SCAN_in_the_large_cell": 0.79}, "below_conduction_band_in_HSE06_eV": 0.81}], "levels_at_or_just_beyond_an_edge_in_HSE06": [{"transition": "(+1/0)", "above_valence_band_eV": {"HSE06": -0.03}, "below_conduction_band_in_HSE06_eV": 1.86}], "parts_alone": {"Si_As": {"stable_charges_in_HSE06": [-1], "charge_transition_levels": []}, "v_B": {"stable_charges_in_HSE06": [0, -1, -2, -3], "charge_transition_levels": [{"transition": "(0/-1)", "above_valence_band_eV": {"HSE06": 0.76, "r2SCAN": 0.48, "r2SCAN_in_the_large_cell": 0.46}, "below_conduction_band_in_HSE06_eV": 1.07}, {"transition": "(-1/-2)", "above_valence_band_eV": {"HSE06": 1.13, "r2SCAN": 0.86, "r2SCAN_in_the_large_cell": 0.89}, "below_conduction_band_in_HSE06_eV": 0.7}, {"transition": "(-2/-3)", "above_valence_band_eV": {"HSE06": 1.55, "r2SCAN": 1.31, "r2SCAN_in_the_large_cell": 1.31}, "below_conduction_band_in_HSE06_eV": 0.28}], "levels_at_or_just_beyond_an_edge_in_HSE06": [{"transition": "(+1/0)", "above_valence_band_eV": {"HSE06": -0.03, "r2SCAN": -0.1, "r2SCAN_in_the_large_cell": -0.04}, "below_conduction_band_in_HSE06_eV": 1.86}]}}, "states": [{"method": "HSE06, with r²SCAN's change to the finer mesh in its energy", "charge": 2, "stable_for_fermi_levels_eV": null, "net_spin_μB": 0, "structure": "One Si lies on a 4-fold site of As, with 3 B at 2.00 Å. A 4-fold site of B is empty, 2.34 Å from the Si.", "energy_eV": {"HSE06": 4380.762}, "of_which_Kumagai_Oba_correction_eV": 0.251}, {"method": "HSE06, with r²SCAN's change to the finer mesh in its energy", "charge": 1, "stable_for_fermi_levels_eV": null, "net_spin_μB": 1, "structure": "One Si lies on a 4-fold site of As, with 3 B at 1.99 to 2.00 Å. A 4-fold site of B is empty, 2.31 Å from the Si. Its largest moments, in μB, are 0.43 on As, 0.10 on As and 0.10 on As.", "energy_eV": {"HSE06": 4380.404}, "of_which_Kumagai_Oba_correction_eV": 0.02}, {"method": "HSE06, with r²SCAN's change to the finer mesh in its energy", "charge": 0, "stable_for_fermi_levels_eV": [0.0, 0.65], "net_spin_μB": 2, "structure": "One Si lies on a 4-fold site of As, with 3 B at 2.00 Å. A 4-fold site of B is empty, 2.28 Å from the Si. Its largest moments, in μB, are 0.40 on As, 0.35 on As and 0.35 on As.", "energy_eV": {"HSE06": 4380.373}, "of_which_Kumagai_Oba_correction_eV": 0, "nearest_atoms": ["Si -0.66 0.66 -0.66", "B 0.68 1.71 -1.71", "B -1.71 1.71 0.68", "B -1.71 -0.68 -1.71", "As 1.83 -1.84 -0.55", "As 1.83 0.55 1.84", "As -0.56 -1.85 1.85"], "next_state_found": {"method": "HSE06, with r²SCAN's change to the finer mesh in its energy", "higher_by_eV": {"HSE06": 0.23}, "net_spin_μB": 0, "structure": "One Si lies on a 4-fold site of As, with 3 B at 2.00 to 2.01 Å. A 4-fold site of B is empty, 2.25 Å from the Si."}}, {"method": "HSE06, with r²SCAN's change to the finer mesh in its energy", "charge": -1, "stable_for_fermi_levels_eV": [0.65, 1.02], "net_spin_μB": 1, "structure": "One Si lies on a 4-fold site of As, with 3 B at 2.01 to 2.02 Å. A 4-fold site of B is empty, 2.17 Å from the Si. Its largest moments, in μB, are 0.27 on As and 0.26 on As.", "energy_eV": {"HSE06": 4381.027}, "of_which_Kumagai_Oba_correction_eV": 0.226, "nearest_atoms": ["Si 0.62 0.62 0.63", "As -1.74 -1.74 0.59", "B -0.66 1.72 1.73", "B 1.72 -0.66 1.73", "B 1.72 1.72 -0.66", "As -1.74 0.58 -1.83", "As 0.58 -1.75 -1.83"], "next_state_found": {"method": "HSE06", "higher_by_eV": {"HSE06": 0.77}, "net_spin_μB": 3, "structure": "One Si lies on a 4-fold site of As, with 3 B at 2.02 Å. A 4-fold site of B is empty, 2.16 Å from the Si. Its largest moments, in μB, are 0.55 on Si, 0.40 on As, 0.39 on As and 0.39 on As."}}, {"method": "HSE06, with r²SCAN's change to the finer mesh in its energy", "charge": -2, "stable_for_fermi_levels_eV": [1.02, 1.83], "net_spin_μB": 0, "structure": "One Si lies on a 4-fold site of As, with 3 B at 2.03 Å. A 4-fold site of B is empty, 2.06 Å from the Si.", "energy_eV": {"HSE06": 4382.045}, "of_which_Kumagai_Oba_correction_eV": 0.721, "nearest_atoms": ["Si 0.60 0.60 0.59", "As -1.70 0.64 -1.69", "As 0.64 -1.71 -1.69", "As -1.71 -1.71 0.63", "B 1.75 1.74 -0.62", "B -0.63 1.74 1.74", "B 1.74 -0.63 1.74"], "next_state_found": {"method": "HSE06", "higher_by_eV": {"HSE06": 0.72}, "net_spin_μB": 2, "structure": "One Si lies on a 4-fold site of As, with 3 B at 2.02 Å. A 4-fold site of B is empty, 2.14 Å from the Si. Its largest moments, in μB, are 0.53 on Si, 0.29 on As and 0.29 on As."}}, {"method": "HSE06, with r²SCAN's change to the finer mesh in its energy", "charge": -3, "stable_for_fermi_levels_eV": null, "net_spin_μB": 1, "structure": "One Si lies on a 4-fold site of As, with 3 B at 2.02 Å. A 4-fold site of B is empty, 2.10 Å from the Si. Its largest moments, in μB, are 0.50 on Si.", "energy_eV": {"HSE06": 4384.238}, "of_which_Kumagai_Oba_correction_eV": 1.493}], "search": {"charges_tried": [-6, -5, -4, -3, -2, -1, 0, 1, 2, 3, 4], "r2SCAN_relaxations_in_the_small_cell": 532, "r2SCAN_relaxations_in_the_main_cell": 82, "HSE06_relaxations": 9}, "host_crystal": {"lattice": "relaxed in r²SCAN", "primitive_cell_Å": ["2.3919 -2.3919 0.0000", "-2.3919 0.0000 -2.3919", "2.3919 2.3919 0.0000"], "atoms_Å": ["B 0.0000 0.0000 0.0000", "As 1.1960 -1.1960 -1.1960"], "static_permittivity_in_r2SCAN_xx_yy_zz": [9.4, 9.4, 9.4], "supercells": {"small": {"atoms": 64, "nearest_image_Å": 9.6}, "main": {"atoms": 216, "nearest_image_Å": 14.4, "matrix": [[-3, 0, 3], [-3, 0, -3], [-3, -6, -3]], "k_point": [0.23, -0.23, -0.25]}, "large": {"atoms": 512, "nearest_image_Å": 19.1}}}, "notes_on_the_results": {"notes_with_values_in_HSE06_unless_they_name_another_method": ["v_B(-1) has another spin within 0.1 eV, so its spin is undecided."]}, "run_times": ["search of many r²SCAN relaxations, four at a time, in the small cell, 16 runs (63 to 64 atoms): 285 to 1,632 s each on 16 vCPUs (AMD EPYC).", "r²SCAN relaxation, in the main cell, 84 runs: 4 to 10 s each on one H100.", "HSE06 band edges, in the primitive cell (2 atoms): 8 s on 32 vCPUs (AMD EPYC).", "r²SCAN band edges, in the primitive cell, 2 runs (2 atoms): 6 to 22 s each on 32 vCPUs (AMD EPYC).", "HSE06 relaxation, in the main cell, 10 runs: 8 to 24 s each on one H100.", "r²SCAN single point, in the main cell on 2×2×2 k-points, 19 runs: 6 to 11 s each on one H100.", "r²SCAN single point, in the main cell, 7 runs: 4 to 6 s each on one H100.", "r²SCAN relaxation, in the large cell, 5 runs: 9 to 21 s each on one H100."]}